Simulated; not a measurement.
{"formula": "Ni5Zn2B2", "space_group": "Cmce", "property": "electric field gradients and quadrupole couplings", "method": {"name": "r²SCAN", "program": "our DFT code", "known_error": "In our tests on 74 crystals, 83 quadrupole couplings of various elements lay typically 10% from the measured ones, and within 25% four times in five, though small ones can be far off."}, "notes": ["The gradients are for atoms at rest. Vzz is the tensor's principal value of largest size. A coupling is the size of eQVzz/h, for the isotope's tabulated quadrupole moment Q (Stone, IAEA, INDC(NDS)-0833, 2021). A site's number counts its element's sites in the structure's order."], "caution": "Some of these results are doubtful; see the notes after them.", "structure": {"cell": {"a": 13.028, "b": 5.299, "c": 5.286}, "sites": [["Ni", "4a", 0, 0, 0], ["Ni", "16g", 0.1066, 0.171, 0.3288], ["Zn", "8d", 0.2276, 0, 0], ["B", "8f", 0, 0.1236, 0.6233]], "relaxed_in": "r²SCAN", "starting_structure": "a calculated one from the Alexandria database"}, "values": {"sites": {"Ni1": {"Vzz_1e21_V_per_m2": -1.74, "asymmetry": 0.26, "isotope": "61Ni", "quadrupole_coupling_size_MHz": 6.81, "highest_NQR_line_MHz": 3.44}, "Ni2": {"Vzz_1e21_V_per_m2": 4.27, "asymmetry": 0.94, "isotope": "61Ni", "quadrupole_coupling_size_MHz": 16.7, "highest_NQR_line_MHz": 9.52}, "Zn": {"Vzz_1e21_V_per_m2": -4.54, "asymmetry": 0.59, "isotope": "67Zn", "quadrupole_coupling_size_MHz": 13.4, "highest_NQR_line_MHz": 3.79}, "B": {"Vzz_1e21_V_per_m2": 0.08, "asymmetry": 0.67, "Vzz_axis": "towards a neighbouring B", "isotope": "11B", "quadrupole_coupling_size_MHz": 0.082, "highest_NQR_line_MHz": 0.044}}}, "ground_state": {"method": "r²SCAN", "program": "our DFT code", "energy_above_hull_meV_per_atom": 48, "magnetic_order": "none"}, "notes_on_the_results": {"notes": ["By Löwdin's projections, B's p orbital along the axis of Vzz holds 0.90 electrons, and the two across it 0.99 each on average. These counts move charge from anions to cations, so they compare only between sites with like neighbours, and to about 0.03 electron. In our tests an imbalance of under 0.2 electron followed the gradient poorly.", "The gradient at Ni1 and Ni2 is less sure than the known error says. In our repeats of gradients over 0.3 × 10²¹ V/m² that passed our other checks, our DFT code's and VASP's sizes differed by over a quarter at 17 of 48 sites of Ni and 12 of 44 of Ir, against 4% of all others.", "At Ni1, Ni2 and Zn, a coarser mesh of k-points may change the gradient by up to a quarter, or by 0.04 × 10²¹ V/m² where it is small.", "Where the asymmetry is near 1, Vzz's sign and axis say little."]}, "run_times": {"this_property": ["Our DFT code, r²SCAN single point with electric field gradients, 2 runs (18 atoms): 20 s (504 k-points) and 43 s (1,008 k-points) on 16 vCPUs (AMD EPYC).", "Our DFT code, r²SCAN single point (18 atoms, 504 k-points): 26 s on 16 vCPUs (AMD EPYC).", "Together these used 24 vCPU-minutes."]}}